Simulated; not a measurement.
{"step": "NO* → N* + O*", "face": "HfSi(210)", "about": "Part of a network of reactions for the thermal atomic layer deposition of HfSi on itself. The slab was cut from the crystal at rev-vdW-DF2's lattice (a = 6.878, b = 3.778, c = 5.234 Å), and is 6.0 Å thick, with its lowest 42% of atoms held and Si outermost. In rev-vdW-DF2 it had the lowest surface energy of 39 endings of 9 low-index faces that aren't polar, each in its smallest cell, at chemical potentials midway between those of the film's equilibria with its two neighbouring solids. In rev-vdW-DF2's tests of this slab with Cl, CO and an adatom, a finer k-mesh than the energies' moved an energy of adsorption by up to 0.004 eV (0.2%), a wider cell (where the site was the same) by 0.009 eV (0.5%), and more held layers by 0.07 eV (4.1%), where the percentages are of those energies' mean size.", "method": "Plane-wave PAW DFT in our DFT code. rev-vdW-DF2 made the structures and vibrations, from starts that learned potentials proposed, and r²SCAN+rVV10, optB88-vdW and RPBE are single points on those structures. optB88-vdW is close kin to rev-vdW-DF2, so their agreement shows little, and RPBE has no dispersion, so it binds large fragments too weakly. A star marks what is adsorbed. Each fragment is alone in its cell on a clean face, where a film that grows is crowded and rough. Energies are electronic, with no zero-point energy unless they say so. The slab is Hf24Si24, with its lowest 20 atoms held, in a cell of 1.07 nm² by 20 Å, with a dipole correction. Its k-mesh is 2×2 shifted for structures and 3×3 for energies, which are extrapolated from a Gaussian smearing of 0.2 eV. Each energy had a search for lower electronic states. rev-vdW-DF2's also tested for a magnet, and the other methods have spin only where it found one. Wavenumbers are with the slab held still, so by the reduced mass the stretch of a bond to one of its atoms is too low, by up to about half where that atom is much the lighter. Reactants and products are each at their lowest found, and apart, from runs that aren't among those timed here. Atoms count as bonded within 1.22 times the sum of their covalent radii plus 0.1 Å, and hollows of different stacking aren't told apart.", "search": "The learned potential PET-MAD began 18 scans and 40 guesses with the bonds half made, and refined the lowest, which it also tried at 24 other places. Another learned potential climbed from 32 copies of the lowest tops. DFT tried 4 of the lowest paths, and a lower one may exist. Moves between sites and conformers are taken to be faster than the step. One calculator jumped between all these structures, which is the likely cause of any warning on its trajectory's energy.", "known_errors": ["Against 15 barriers of small molecules on Ru, Rh, Ir and NiAl, derived from measurements (three are those of functionals that match molecular beams, one of them RPBE), the mean absolute error was 0.41 eV (46% of the mean size) in rev-vdW-DF2, 0.50 (55%) in r²SCAN+rVV10, 0.35 (39%) in optB88-vdW and 0.16 (18%) in RPBE. On average rev-vdW-DF2 put the 7 from the gas 0.56 eV (77%) too low, the 5 splittings on the surface 0.29 eV (31%) too low and the 3 recombinations 0.28 eV (22%) too high. In rev-vdW-DF2, 29 differences between them of over 0.2 eV (0.87 on average) were 58% off, and 86% had the right sign. So rev-vdW-DF2 missed our pass mark (0.2 eV and 25%, with differences under 50% off and 85% right in sign). RPBE met it. Trends between faces are barely tested. No measured case had a halogen, a precursor or a large ligand, or was on Mo or a silicide.", "A random 162 steps were searched again on PET-MAD alone, about three times as hard and from another seed. In rev-vdW-DF2 its top was over 0.1 eV lower (about 14% of a typical barrier) in 24, and that much higher in 11. Only 10 of the lower ones were converged saddles that lead to the products, and those were at most 0.5 eV lower.", "As a test of the program alone, VASP made r²SCAN+rVV10 single points on the same structures for 1099 steps of smaller fragments without spin. Its barriers differed from our DFT code's by a mean 0.004 eV (0.6% of their mean size), and by at most 0.03."], "outcome": "The top is a saddle that was converged on DFT's forces, with a negative curvature along its mode. DFT relaxations from its two sides gave the structures before and after it. Those could stop at 0.05 eV/Å, so either may be a shelf and no true minimum.", "top_above_the_reactants_eV": {"rev-vdW-DF2": 0.5, "r²SCAN+rVV10": 0.63, "optB88-vdW": 0.43, "RPBE": 0.48, "range": "0.20 eV, 39% of their mean size (0.20 eV without RPBE)"}, "reaction_energy_eV": {"rev-vdW-DF2": -3.13, "r²SCAN+rVV10": -3.32, "optB88-vdW": -3.19, "RPBE": -2.92, "range": "0.40 eV, 13% of their mean size (0.19 eV without RPBE)", "signs": "agree"}, "rates": {"about": "By transition-state theory, at kT/h over the highest in free energy of the top and the two sides, with no tunnelling, diffusion or count of equivalent paths. Where two fragments meet, a constant is per site, and is to be multiplied by both coverages. The adsorbate's atoms vibrate harmonically on a rigid slab, with imaginary modes and those under 50 cm⁻¹ raised to that, which understates the entropy of what is loosely bound.", "°C": [200, 300, 400], "forward": {"rev-vdW-DF2_zero_point_change_to_the_top_eV": -0.05, "rev-vdW-DF2_prefactor_over_the_top_at_300_°C_per_s": "1.3e+13", "log10_rate_constant_per_s": {"rev-vdW-DF2": [8.2, 9.1, 9.8], "r²SCAN+rVV10": [6.8, 8.0, 8.8], "optB88-vdW": [8.9, 9.7, 10.3], "RPBE": [8.4, 9.3, 9.9], "range": [2.1, 1.7, 1.5], "range_without_RPBE": [2.1, 1.7, 1.5]}}, "backward": {"rev-vdW-DF2_zero_point_change_to_the_top_eV": -0.04, "rev-vdW-DF2_prefactor_over_the_top_at_300_°C_per_s": "2.0e+13", "log10_rate_constant_per_s": {"rev-vdW-DF2": [-25.0, -18.2, -13.5], "r²SCAN+rVV10": [-28.4, -21.1, -15.9], "optB88-vdW": [-25.0, -18.2, -13.5], "RPBE": [-22.6, -16.3, -11.8], "range": [5.8, 4.8, 4.1], "range_without_RPBE": [3.4, 2.9, 2.4]}}}, "in_rev-vdW-DF2": {"apart": {"NO*": "N to 2 Hf and 1 Si; O to 1 Hf", "N*": "N to 2 Hf and 1 Si", "O*": "O to 2 Hf and 1 Si"}, "along_the_path": {"before": {"eV_against_the_top_on_the_structures_mesh": -0.5, "parting_N1–O2_Å": 1.44, "bonded": "N to 2 Hf and 1 Si; O to 1 Hf"}, "top": {"eV_against_the_top_on_the_structures_mesh": 0.0, "parting_N1–O2_Å": 1.89, "bonded": "N to 2 Hf and 1 Si; O to 1 Hf"}, "after": {"eV_against_the_top_on_the_structures_mesh": -3.39, "parting_N1–O2_Å": 3.58, "bonded": "N to 2 Hf and 1 Si; O to 2 Hf and 1 Si"}}, "at_the_top": {"bonds_to_the_slab_Å": {"N1–Si(s)": [1.76], "N1–Hf(s)": [2.08, 2.37], "O2–Hf(s)": [1.89]}, "bader_charge_e": -2.16, "bader_charges_e": {"N1": -1.38, "O2": -0.77}, "work_function_eV": {"clean": 4.4, "with_it": 5.08}, "d_band_centre_of_the_bonded_atoms_when_clean_eV": 1.43, "largest_move_of_a_slab_atom_Å": 0.28, "wavenumbers_cm-1": "476i 143 242 373 633 660", "structure_Å": "N1 0.00 0.00 0.72; O2 -1.65 0.02 1.64; Hf(s) 0.75 -1.23 -0.78; Hf(s) -2.19 0.10 -0.17; Si(s) 0.13 1.64 0.11"}}, "run_times": ["a search for a fragment's poses with the learned potential PET-MAD (50 atoms): 80 s on 16 vCPUs (AMD EPYC).", "a search for a step's saddles with the learned potential PET-MAD (50 atoms): 340 s on 16 vCPUs (AMD EPYC).", "rev-vdW-DF2 search for a saddle and its ends in our DFT code, with the learned potential PET-MAD choosing the steps, 2 runs (50 atoms): 357 to 763 s each on 16 vCPUs (AMD EPYC, Intel Xeon).", "rev-vdW-DF2 relaxation of a slab in our DFT code (48 atoms): 69 s on 16 vCPUs (Intel Xeon).", "rev-vdW-DF2 single point on a slab in our DFT code, with a search for lower electronic states, 3 runs (48 to 50 atoms): 19 to 487 s each on 16 vCPUs (AMD EPYC, Intel Xeon).", "r²SCAN+rVV10 single point on a slab in our DFT code, with a search for lower electronic states, 2 runs (48 to 50 atoms): 137 to 219 s each on 16 vCPUs (Intel Xeon).", "optB88-vdW single point on a slab in our DFT code, with a search for lower electronic states, 2 runs (48 to 50 atoms): 36 to 40 s each on 16 vCPUs (Intel Xeon).", "RPBE single point on a slab in our DFT code, with a search for lower electronic states, 2 runs (48 to 50 atoms): 25 to 28 s each on 16 vCPUs (AMD EPYC).", "searches for saddles and their ends with a learned potential, and not DFT (50 atoms): 20 s on one shared H100.", "rev-vdW-DF2 force constants of an adsorbate by finite differences in our DFT code (50 atoms): 113 s on 16 vCPUs (AMD EPYC)."]}